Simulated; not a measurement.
{"formula": "RbAgNpCl6", "space_group": "P-31c", "property": "magnetic ground state among collinear orders", "method": {"name": "r²SCAN+rVV10", "program": "dft", "known_error": "On compounds of Ce, Yb and the actinides in our tests, it told rightly whether a magnet has a net moment or is an antiferromagnet in 29 of 41, and gave moments to 30 of 43 that have no magnetic order."}, "notes": ["The moments are spins alone, and a site's is that within a sphere whose radius is about 0.4 of its atom's shortest bond.", "The values with spin–orbit coupling rest on a further run, with no atom moved and the spins started along c. All the others leave it out. A small change in an actinide's spin doesn't show that the coupling matters little.", "A partly filled 5f shell has several states in r²SCAN, and a calculation can end in one that is up to 0.1 eV per atom above the lowest, with another gap and another ranking of the magnetic orders.", "The moments on neptunium are the spins alone, without the orbital moment, which opposes the spin and is usually as large or larger. The real moments on neptunium, and their order, may be quite different, or they may vanish.", "r²SCAN puts the filled 5f levels of neptunium too high and the empty ones too low, so the real gap may be much wider than r²SCAN's, as it was by 1.5 to 2 eV in our tests of three dioxides."], "caution": "Some of these results are doubtful; see the notes after them.", "structure": {"cell": {"a": 6.792, "c": 14.679}, "sites": [["Rb", "2b", 0, 0, 0], ["Ag", "2c", "1/3", "2/3", 0.25], ["Np", "2d", "2/3", "1/3", 0.25], ["Cl", "12i", 0.0137, 0.3639, 0.6451]], "relaxed_in": "r²SCAN+rVV10", "starting_structure": "a calculated one from the Alexandria database"}, "values": {"magnetic_order": "ferromagnetic", "kind_of_order_is_decided_in_this_method": false, "net_moment_μB_per_formula_unit": 3.0, "magnetisation_T": 0.12, "site_moments_μB": {"Np": 2.87}, "with_spin_orbit": {"sizes_of_spin_moments_μB": {"Np": 2.72}, "net_spin_moment_μB_per_formula_unit": 2.87}, "without_it_on_the_same_k_points": {"sizes_of_spin_moments_μB": {"Np": 2.87}, "net_spin_moment_μB_per_formula_unit": 3.0}}, "ground_state": {"method": "r²SCAN+rVV10", "program": "dft", "energy_above_hull_meV_per_atom": 30}, "notes_on_the_results": {"notes": ["The lowest orders that were compared lie within 1 meV per magnetic atom of each other, so in this method the crystal would order only below about 10 K, if at all, unless other pairs of spins couple more strongly.", "The magnetic order is undecided, since the lowest states are too close to rank with confidence. One of them has opposed spins and no net moment, and the values are for another.", "This is the lowest state found from seven collinear starts. With the full k-points, and relaxed only where that promised a gain, the best other state, in which the share of Np–Np pairs that are opposed is none at 6.79 Å and all at 8.32 Å, lies within 0.1 meV per Np of it. The gap depends on the order: in r²SCAN+rVV10 and on the same k-points, another state, with opposed spins and no net moment, has a gap that is 0.05 eV wider."]}}